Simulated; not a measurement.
{"formula": "Cs3Ce2BiSe6", "space_group": "C2/m", "property": "band gap", "method": {"name": "HSE06, without phonons or spin–orbit coupling", "program": "dft", "known_error": "We have no test on such magnets, and in our tests on 44 magnetic insulators of 3d metals HSE06 missed the measured gap by 0.7 eV on average."}, "notes": ["The least direct gap is taken within one spin.", "Spin–orbit coupling, which is left out, may narrow this gap.", "In our tests on 266 insulators with bismuth, it took 0.45 eV off the gap in the median, and up to 1.7.", "HSE06's band edges were sought on its k-mesh, at points where the ground state's bands lie at or near their edges, and where its own levels pointed to a narrower gap. So a place that symmetry doesn't fix is usually taken from those bands, and is only rough.", "HSE06 with spin–orbit coupling isn't set up here for magnets.", "Coordinates of k are in the reciprocal axes of the conventional cell.", "The remaining notes are on the crystal's structure and ground state.", "r²SCAN leaves the 4f electron of trivalent Ce at the Fermi level, which can make an insulator a metal. A partly filled 4f shell has several states in r²SCAN, and a calculation can end in one that is up to 0.1 eV per atom above the lowest.", "r²SCAN+rVV10 can choose the wrong magnetic order, or give one to a crystal that really has none."], "caution": "The crystal's structure or ground state is in some doubt; see the notes after the results.", "values": {"band_gap_eV": 3.13, "gap_type": "between opposite spins", "valence_top_at": "near k = (0, 0.67, 0.5)", "conduction_bottom_at": "zone-boundary point k = (0, 1, 0)", "least_direct_gap_eV": 3.32, "least_direct_gap_at": "zone-boundary point k = (0.5, 0.5, −0.5)", "band_gap_with_spin_orbit_eV": null}, "structure": {"cell": {"a": 7.583, "b": 13.132, "c": 8.689, "beta": 106.9}, "sites": [["Cs", "2a", 0, 0, 0], ["Cs", "4g", 0, 0.3339, 0], ["Ce", "4h", 0, 0.1668, 0.5], ["Bi", "2d", 0, 0.5, 0.5], ["Se", "4i", 0.2325, 0, 0.6924], ["Se", "8j", 0.2299, 0.3343, 0.6924]], "relaxed_in": "r²SCAN+rVV10", "starting_structure": "a calculated one from the Alexandria database"}, "ground_state": {"method": "r²SCAN+rVV10", "program": "dft", "energy_above_hull_meV_per_atom": 0, "band_gap_eV": 0.94, "magnetic_order": "ferromagnetic", "kind_of_order_is_decided_in_this_method": false}, "notes_on_the_results": {"notes": ["The valence top is in the minority spin, and the conduction bottom in the other.", "The remaining notes are on the crystal's structure and ground state.", "The magnetic order is undecided, since the states that were compared may fill their orbitals differently."]}, "run_times": {"this_property": ["HSE06 single point with band energies (12 atoms, 3×3×3 k-mesh, bands at 9 k-points, spin-polarised): 9.5 min on 16 vCPUs (Intel Xeon)."]}}